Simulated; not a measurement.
{"formula": "Cs2AgPtO4", "space_group": "Amm2", "property": "magnetic ground state among collinear orders", "method": {"name": "r²SCAN", "program": "dft", "known_error": "On insulators without a U in our tests, it told rightly whether a magnet has a net moment or is an antiferromagnet in 124 of 135, missed measured ordered moments by 0.4 μB on average, and gave an order to 9 of 22 that really have none. Its competing phases and elements may have used any of our builds. Put on one zero, their energies agreed within 0.13 meV per atom in nine of ten, but about one magnetic run in fifty ended in another state."}, "notes": ["The moments are spins alone, and a site's is that within a sphere whose radius is about 0.4 of its atom's shortest bond.", "A label such as O1 counts that element's sites, in the structure's order.", "The values with spin–orbit coupling rest on a further run, with no atom moved and the spins started along c. All the others leave it out.", "The magnetic orders were compared without spin–orbit coupling, which is strong on Pt, and can change which is lowest."], "caution": "Some of these results are doubtful; see the notes after them.", "structure": {"cell": {"a": 6.047, "b": 5.171, "c": 12.482}, "sites": [["Cs", "2a", 0, 0, 0], ["Cs", "2b", 0.5, 0, 0.3836], ["Ag", "2a", 0, 0, 0.6943], ["Pt", "2b", 0.5, 0, 0.6892], ["O", "4c", 0.2454, 0, 0.5885], ["O", "4c", 0.2541, 0, 0.7956]], "relaxed_in": "r²SCAN", "starting_structure": "a calculated one from the Open Quantum Materials Database"}, "values": {"magnetic_order": "antiferromagnetic", "kind_of_order_is_decided_in_this_method": true, "net_moment_μB_per_formula_unit": 0.0, "site_moments_μB": {"Pt": [0.38, -0.38], "O1": [0.12, -0.12], "O2": [0.1, -0.1]}, "with_spin_orbit": {"sizes_of_spin_moments_μB": {"Pt": 0.34}}, "without_it_on_the_same_k_points": {"sizes_of_spin_moments_μB": {"Pt": 0.38}}, "list_of_orders": [{"order": "the ground state's order (spins opposed in none of the Pt–Pt pairs at 5.17 Å, all at 6.03 Å and all at 6.77 Å)", "energy_meV_per_magnetic_atom": -10.7}, {"order": "spins opposed in none of the Pt–Pt pairs at 5.17 Å, all at 6.03 Å and none at 6.77 Å", "energy_meV_per_magnetic_atom": -10.5}, {"order": "spins opposed in all of the Pt–Pt pairs at 5.17 Å, all at 6.03 Å and half at 6.77 Å", "energy_meV_per_magnetic_atom": -9.5}, {"order": "parallel spins", "energy_meV_per_magnetic_atom": 0}]}, "ground_state": {"method": "r²SCAN", "program": "dft", "energy_above_hull_meV_per_atom": 73}, "notes_on_the_results": {"notes": ["By their coarse meshes of k-points, the list's energies can be several meV off.", "Spins are parallel out to 5.17 Å, and opposed in all of the Pt–Pt pairs at 6.05 Å and in all at 6.76 Å. The spins form alternating (102) layers, 4.3 Å apart.", "This is the lowest state found from eight collinear starts. The list's distances and energies, per Pt, are from rougher runs with fewer k-points, on the structure relaxed from parallel spins. With the two compared states relaxed and with the full k-points, this state lies 11.3 meV per Pt below parallel spins. The list leaves out further states, from +1.2 up.", "Without a U, the gap in r²SCAN of a compound with moments on an open d shell can be several times too narrow."]}}